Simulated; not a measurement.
{"formula": "RaMn2Cm2O7", "space_group": "I4/mmm", "property": "magnetic ground state among collinear orders", "method": {"name": "r²SCAN+U (U = 1.7 eV on Mn)", "program": "dft", "known_error": "On oxides and halides with a U in our tests, it told rightly whether a magnet has a net moment or is an antiferromagnet in 158 of 184, missed measured ordered moments by 0.3 μB on average, and gave an order to 10 of 11 that really have none."}, "notes": ["The moments are spins alone, and a site's is that within a sphere whose radius is about 0.4 of its atom's shortest bond.", "The values with spin–orbit coupling rest on a further run, with no atom moved and the spins started along c. All the others leave it out.", "Nearly all the compounds of Cm and Ra from which the hull is built are copies of like elements' compounds, so a missing competing phase is likelier than usual."], "caution": "Some of these results are doubtful; see the notes after them.", "values": {"magnetic_order": "antiferromagnetic", "kind_of_order_is_decided_in_this_method": false, "net_moment_μB_per_formula_unit": 0.0, "site_moments_μB": {"Mn": [3.5, -3.5], "Cm": [6.28, -6.28]}, "with_spin_orbit": {"sizes_of_spin_moments_μB": {"Mn": 3.5, "Cm": 6.1}}, "without_it_on_the_same_k_points": {"sizes_of_spin_moments_μB": {"Mn": 3.5, "Cm": 6.28}}, "list_of_orders": [{"order": "the ground state's order (spins opposed in all of the Cm–Mn pairs at 3.25 Å, all of the Cm–Cm pairs at 3.91 Å, none at 3.95 Å, none of the Mn–Mn pairs at 4.15 Å and none of the Cm–Mn pairs at 4.39 Å)", "energy_meV_per_magnetic_atom": -18.5}, {"order": "Cm opposed to Mn (spins opposed in all of the Cm–Mn pairs at 3.25 Å, none of the Cm–Cm pairs at 3.91 Å, none at 3.95 Å, none of the Mn–Mn pairs at 4.15 Å and all of the Cm–Mn pairs at 4.39 Å)", "energy_meV_per_magnetic_atom": -12.7}, {"order": "spins opposed in half of the Cm–Mn pairs at 3.25 Å, all of the Cm–Cm pairs at 3.91 Å, none at 3.95 Å, none of the Mn–Mn pairs at 4.15 Å and half of the Cm–Mn pairs at 4.39 Å", "energy_meV_per_magnetic_atom": -11.4}, {"order": "parallel spins", "energy_meV_per_magnetic_atom": 0}]}, "structure": {"cell": {"a": 3.944, "c": 20.395}, "sites": [["Ra", "2a", 0, 0, 0], ["Mn", "4e", 0, 0, 0.3977], ["Cm", "4e", 0, 0, 0.1827], ["O", "2b", 0, 0, 0.5], ["O", "4e", 0, 0, 0.293], ["O", "8g", 0, 0.5, 0.1107]], "relaxed_in": "r²SCAN+U (U = 1.7 eV on Mn)", "starting_structure": "a guess, made by putting other elements into another crystal's structure, with its cell estimated from like compounds, by learned potentials and a fit to DFT's volumes"}, "ground_state": {"method": "r²SCAN+U", "program": "dft", "energy_above_hull_meV_per_atom": 21}, "notes_on_the_results": {"notes": ["By their coarse meshes of k-points, the list's energies can be several meV off.", "Spins are opposed in all of the Cm–Mn pairs at 3.24 Å and in all of the Cm–Cm pairs at 3.91 Å. The spins form alternating (100) layers, 2.0 Å apart. The pairs that O bridges at over 140° are Mn–O–Mn at 3.94 Å (170°) and 4.17 Å (180°), all parallel; Cm–O–Mn at 4.38 Å (180°), all parallel; and Cm–O–Cm at 5.58 Å (160°), all parallel.", "This is the lowest state found from 18 collinear starts. The list's distances and energies, per Mn or Cm atom, are from rougher runs with fewer k-points, on the structure relaxed from parallel spins. With the two compared states relaxed and with the full k-points, this state lies 19.1 meV per Mn or Cm atom below parallel spins. The list leaves out further states, from −3.6 up.", "The electrons with a U may settle in several states, and this is the lowest that a search found in this cell.", "The crystal comes out as a metal with its U, which suits insulators: a U favours moments, and an order of charges or orbitals that would open a gap can be missed."]}}